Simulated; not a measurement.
{"formula": "Ta2MnFe5B2", "space_group": "P4/mbm", "property": "relaxed structure and formation energy", "method": {"name": "r²SCAN", "program": "dft", "known_error": "On magnetic metals in our tests, it missed measured formation enthalpies by 0.08 eV per atom and volumes by 2% on average. Its competing phases and elements may have used any of our builds. Put on one zero, their energies agreed within 0.13 meV per atom in nine of ten, but about one magnetic run in fifty ended in another state."}, "notes": ["A learned potential took the relaxation's first steps, and DFT finished it. No distortion of lower symmetry was looked for, except any that an order of spins or orbitals brings, so the crystal may be unstable against one.", "The values with spin–orbit coupling rest on a further run, with no atom moved and the spins started along c. All the others leave it out.", "The hull is built from a list of measured and predicted phases of these elements, in the same method. Most of those were relaxed by a learned potential and then loosely by DFT, which in a few left the potential's cell as it was.", "In our tests the cohesive energies of 22 transition metals missed by 0.4 eV per atom on average, and a compound carries its elements' errors in proportion.", "The states at the Fermi level are averaged over about 0.1 eV.", "A label such as Fe1 counts that element's sites, in the structure's order.", "Our list of phases has no other structure of this formula, so none was compared.", "r²SCAN puts the magnetic metals Cr, Fe and Co too low in energy beside many of their compounds, so one that has been made can seem unstable, most of all where that element is among its competing phases. In our tests, the formation energies of CoSb, Co₂P, Zr₂Co, HfCo₂, FeGe, FeSi and Cr₃Si lay about 0.1 to 0.2 eV per atom above measured ones, but those of Pt's alloys with Cr or Fe (CrPt₃, FePt, FePt₃ and Fe₃Pt) lay about as far below.", "r²SCAN can give a metal moments that are too large, or that the real one lacks, and can choose the wrong order."], "structure": {"cell": {"a": 8.501, "c": 3.023}, "sites": [["Ta", "4g", 0.1765, 0.6765, 0], ["Mn", "2a", 0, 0, 0], ["Fe", "2c", 0, 0.5, 0.5], ["Fe", "8j", 0.0669, 0.2179, 0.5], ["B", "4g", 0.3793, 0.8793, 0]], "relaxed_in": "r²SCAN", "before_relaxation": {"source": "a calculated one from the Alexandria database", "space_group": "P4/mbm", "cell": {"a": 8.582, "c": 2.959}, "sites": [["Ta", "4g", 0.1769, 0.6769, 0], ["Mn", "2a", 0, 0, 0], ["Fe", "2c", 0, 0.5, 0.5], ["Fe", "8j", 0.0688, 0.2175, 0.5], ["B", "4g", 0.3795, 0.8795, 0]]}}, "values": {"formation_energy_eV_per_atom": -0.209, "energy_above_hull_meV_per_atom": 149, "cohesive_energy_eV_per_atom": 5.69, "band_gap_eV": 0.0, "states_at_fermi_level_per_eV_per_atom": 0.6, "unenhanced_sommerfeld_coefficient_mJ_per_K2_per_mol_of_atoms": 1.42, "density_g_per_cm3": 10.91, "volume_Å3_per_atom": 10.93, "magnetic_order": "antiferromagnetic", "kind_of_order_is_decided_in_this_method": true, "net_moment_μB_per_formula_unit": 0.0, "formation_energy_with_spin_orbit_eV_per_atom": -0.212, "band_gap_with_spin_orbit_eV": 0.0, "states_at_fermi_level_with_spin_orbit_per_eV_per_atom": 0.61, "dimensions_of_bonding": 3, "is_polar": false, "nearest_neighbours_Å": {"Fe–B": 2.09, "Ta–B": 2.44, "Mn–Fe": 2.46}, "neighbours": {"Ta": "3 B (1 at 2.44 and 2 at 2.57 Å), 10 Fe (2 at 2.61, 4 at 2.68 and 4 at 2.72 Å), 2 Ta at 3.02 Å and 2 Mn at 3.13 Å", "Mn": "8 Fe at 2.46 Å, 2 Mn at 3.02 Å and 4 Ta at 3.13 Å", "Fe1": "4 B at 2.10 Å, 4 Fe at 2.46 Å and 4 Ta at 2.61 Å", "Fe2": "2 B at 2.09 Å (93° apart), 2 Mn at 2.46 Å, 4 Fe (1 at 2.46, 1 at 2.59 and 2 at 2.74 Å) and 4 Ta (2 at 2.68 and 2 at 2.72 Å)", "B": "6 Fe (4 at 2.09 and 2 at 2.10 Å) and 3 Ta (1 at 2.44 and 2 at 2.57 Å)"}, "lowest_mixture_of_other_formulas": [{"formula": "Ta2FeB2", "space_group": "P4/mbm", "share_of_atoms": 0.5, "formation_energy_eV_per_atom": -0.717}, {"formula": "Fe", "share_of_atoms": 0.4}, {"formula": "Mn", "share_of_atoms": 0.1}], "energy_above_that_mixture_meV_per_atom": 149}, "notes_on_the_results": {"notes": ["The formation energy is relative to bcc Ta, antiferromagnetic δ-Mn (lower in r²SCAN than its usual form), ferromagnetic bcc Fe and α-rhombohedral B."]}, "run_times": {"relaxation_and_ground_state": ["The learned potential PET-OMat, first guess at the structure, which DFT may not use (20 atoms): 11 s on 4 vCPUs (Intel Xeon).", "r²SCAN single point, 10 runs (spin-polarised): from 40 s (20 atoms, 224 k-points, light settings) to 2.9 min (40 atoms, 128 k-points, light settings) on 16 vCPUs, summing to 20 min.", "r²SCAN single point (20 atoms, 224 k-points, spin-polarised, light settings): 3.8 min on 32 vCPUs (AMD EPYC).", "r²SCAN relaxation, 10 runs (20 atoms, spin-polarised): from 17 s to 66 s (both of those: 162 k-points, 7 steps) on 16 vCPUs, summing to 6.0 min.", "r²SCAN single point (20 atoms, 224 k-points, light settings): 27 s on 4 vCPUs (AMD EPYC).", "r²SCAN single point, 73 runs (spin-polarised): from 10 s to 2.5 min (both of those: 20 atoms, 224 k-points, light settings) on 16 vCPUs, summing to 42 min.", "r²SCAN single point, with its SCF unconverged (20 atoms, 224 k-points, spin-polarised, light settings): 3.5 min on 16 vCPUs (AMD EPYC).", "r²SCAN relaxation, with its SCF unconverged (40 atoms, 90 k-points, spin-polarised): 10 min on 16 vCPUs (AMD EPYC).", "r²SCAN relaxation (40 atoms, 90 k-points, spin-polarised, 7 steps): 39 min on 32 vCPUs (Intel Xeon).", "r²SCAN single point with band energies (20 atoms, 400 k-points, bands at 290 k-points, spin-polarised): 80 s on 16 vCPUs (AMD EPYC).", "r²SCAN single point with density of states (20 atoms, 108 k-points, 864-point k-mesh for the density of states, spin-polarised): 39 s on 16 vCPUs (AMD EPYC).", "r²SCAN+SOC single point with density of states (20 atoms, 108 k-points, 864-point k-mesh for the density of states): 1.8 min on 16 vCPUs (AMD EPYC).", "Together these used 46 vCPU-hours."]}}